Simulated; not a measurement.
{"formula": "DyPd2Sn", "space_group": "Fm-3m", "property": "surface energy and work function", "of": {"face": "(1 0 0)", "termination": "half a plane of Pd, with DySn at 1.68 Å beneath it as cut"}, "method": {"name": "r²SCAN on a slab", "program": "our DFT code", "known_error": "In our r²SCAN tests, work functions were 0.2 eV too low on average and up to 0.7 (37 faces of 16 crystals), and five elements' mean surface energies within 21% of measurement; compounds' are untested."}, "notes": ["The surface stress is rough: in our test on one face of a metal, it went from 0.8 to 1.9 N/m with the mesh and the thickness.", "The cut leaves half of one plane on each side, and a face that ends in a whole plane can have very different values.", "The cut breaks 17.6 Dy–Pd (2.92 Å), 17.6 Pd–Pd (3.37 Å), 17.6 Pd–Sn (2.92 Å) and 8.8 Dy–Sn (3.37 Å) bonds per nm², for the two new faces together.", "The slab is bare and stoichiometric. A learned potential (PET-OMat) chose its cut and starting positions, from which r²SCAN relaxed it. A reconstruction may have been missed, and no other thickness was tried.", "The values leave out spin–orbit coupling.", "The remaining notes are on the crystal's structure and ground state.", "A real form can lie above another if it is made at high pressure or temperature. DFT can also misrank two forms, as r²SCAN puts rutile above anatase, and hcp Co above bcc.", "Dy is calculated as trivalent, with its 4f electrons held in the core, so their moment and levels are left out. Its PAW file is pslibrary's, regenerated with an added f projector that was set by agreement with VASP.", "The ground state's values with spin–orbit coupling are our DFT code's without it, plus the changes that VASP finds in r²SCAN, since our DFT code can't add it with our PAW files that hold 4f electrons in the core."], "caution": "The crystal's structure or ground state is in some doubt; see the notes after the results.", "structure": {"cell": {"a": 6.735}, "sites": [["Dy", "4a", 0, 0, 0], ["Pd", "8c", 0.25, 0.25, 0.25], ["Sn", "4b", 0.5, 0.5, 0.5]], "relaxed_in": "r²SCAN", "starting_structure": "a measured one from the Crystallography Open Database", "slab": {"atoms": 40, "thickness_A": 16.8, "surface_cell": {"a": 4.76, "b": 9.52, "gamma": 90.0}}}, "values": {"surface_energy_J_per_m2": 1.26, "work_function_eV": 4.05, "tensile_surface_stress_averaged_over_directions_N_per_m": 1.5, "outer_atoms_move_out_from_slab_middle_A": {"Pd": {"least": -0.51, "greatest": -0.33}}}, "ground_state": {"method": "r²SCAN", "program": "our DFT code", "energy_above_hull_meV_per_atom": 15, "magnetic_order_without_4f_moments": "none"}, "notes_on_the_results": {"notes": ["Another cut of this face gives 1.28 J/m², as the mean of its two sides.", "The remaining notes are on the crystal's structure and ground state.", "The crystal lies 15 meV per atom above another structure of this formula, one from OQMD in space group P6_3/mmc."]}, "run_times": {"this_property": ["The learned potential PET-OMat, first guess at the structure, which DFT may not use (4 atoms): 8 s on 4 vCPUs (Intel Xeon).", "The learned potential PET-OMat, screening and relaxations of candidate slabs, 3 runs (at most 112 atoms): from 29 s (1 face) to 2.3 min (8 faces) on 16 vCPUs, summing to 3.9 min.", "Our DFT code, r²SCAN relaxation in a fixed cell, 6 runs (cell with vacuum): from 18 s (16 atoms, 64 k-points, 5 steps) to 89 s (40 atoms, 32 k-points, 6 steps) on 16 vCPUs (AMD EPYC), summing to 5.2 min.", "Our DFT code, r²SCAN single point, 8 runs: from 20 s (16 atoms, 144 k-points, cell with vacuum) to 2.5 min (40 atoms, 72 k-points, cell with vacuum) on 16 vCPUs (AMD EPYC), summing to 7.0 min.", "Our DFT code, r²SCAN single point, 3 runs (4 atoms): from 35 s (2,448 k-points) to 73 s (3,024 k-points) on 4 vCPUs (AMD EPYC), summing to 2.5 min.", "Together these used 4.5 vCPU-hours.", "These runs were for 6 cuts of its faces together."]}}